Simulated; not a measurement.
{"formula": "CaBi2", "space_group": "Cmcm", "property": "sound speeds, the Debye temperature, and rough estimates of the thermal conductivity", "method": {"name": "Christoffel's equation for sound, starting from the crystal as relaxed in PBE+D3", "program": "dft", "run_in": "PBE+D3", "by_quantity": ["Debye temperature, longitudinal speed of sound, transverse speed of sound: PBE+D3, from the elastic constants"], "in_general": "The elastic constants, from strained cells in the ground state's own method, give the speeds and the Debye temperature. Cahill's model gives the conductivity of a glass, and Slack's formula a rough one for the crystal, with no scattering calculated and the anharmonicity guessed from Poisson's ratio. In our test on 51 measured crystals, with r²SCAN's elastic constants, Slack's was typically off by a factor of 2.6, either way. The ground state's own program gives the stresses. Our own scripts fit the elastic constants to them, and apply the published formulas."}, "values": {"longitudinal_sound_speed_of_a_polycrystal_in_km/s": 2.94, "shear_sound_speed_of_a_polycrystal_in_km/s": 1.61, "Debye_mean_of_the_sound_speeds_in_km/s": 1.78, "highest_sound_speed_in_any_direction_in_km/s": 3.32, "lowest_sound_speed_in_any_direction_in_km/s": 1.28, "acoustic_impedance_of_a_polycrystal_in_MRayl": 25.0, "Debye_temperature_from_the_elastic_constants_in_K": 171, "least_lattice_thermal_conductivity_at_300_K_by_Cahill's_model_in_W/(m_K)": 0.35, "lattice_thermal_conductivity_at_300_K_by_Slack's_formula_in_W/(m_K)": null}, "structure": {"cell": {"a": 4.703, "b": 16.764, "c": 4.529}, "sites": [["Ca", "4c", 0, 0.0973, 0.25], ["Bi", "4c", 0, 0.4331, 0.25], ["Bi", "4c", 0, 0.7426, 0.25]], "relaxed_in": "PBE+D3", "starting_structure": "a measured one from the Crystallography Open Database"}, "notes_on_the_results": {"notes": ["Sound, from the elastic constants by the DFT code's PBE+D3: in a polycrystal 2.94 km/s lengthwise and 1.61 in shear, from a bulk modulus of 44.3 GPa, a shear modulus of 22.0 GPa and a density of 8.52 g/cm³. Its acoustic impedance is 25.0 MRayl.", "The three waves' speeds in km/s are 2.96, 2.00 and 1.49 along a; 2.76, 1.67 and 1.49 along b; 2.93, 2.00 and 1.67 along c. Over all directions they range from 1.28 to 3.32.", "Debye temperature: 171 K, from a mean speed of 1.78 km/s, which is over the single crystal's directions and weights the slowest waves most.", "Cahill's model gives 0.35 W/(m K) at 300 K for the conductivity that its lattice would have as a glass, which is roughly the least that it could have.", "In PBE+D3 it is a metal, whose electrons carry and scatter heat, so Slack's estimate is left out."]}, "run_times": {"this_calculation": ["PBE+D3 relaxation in a fixed cell for the elastic constants, 6 runs (6 atoms, 15×15×15 k-mesh): from 47 s (4 steps) to 81 s (5 steps) on 16 vCPUs (AMD EPYC), summing to 6.0 min."]}}